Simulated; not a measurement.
{"formula": "BaRhBiAs", "space_group": "P4/nmm", "property": "orbital make-up of the electronic states", "method": {"name": "r²SCAN+rVV10, with Löwdin's projections of the states", "program": "our DFT code", "known_error": "In our tests on 61 crystals, our DFT code and VASP agreed within 0.05 eV on a centre and 1 point on a share nine times in ten, but another choice of orbitals often changes a share by 10 to 60% of itself, and typically moves a centre by 0.1 eV, or by 0.3 for an early metal's d and 0.7 for a metal's p."}, "notes": ["Our DFT code projects the states on free atoms' orbitals, made orthogonal by Löwdin's method, and our own script averages over energy, so counts and shares are approximate.", "A shell's centre is the mean energy of the middle 80% of its filled states, over all its element's atoms, and its marks are the means around their 10% and 90% points. Its count includes its share of the bonds, so a formally empty shell has one too.", "Energies are from the Fermi level, and states are counted down to −12 eV, or −17 for Ba 5p, Bi 6s, Bi 6p, As 4s and As 4p. A shell may have gaps between its marks, so its centre is a mean and needn't be a level. Weight in a distant band can pull a mark far out, and the centre too.", "Densities of states are of both spins, and are converged to about 5%, except beside narrow peaks and in dips. Those at the Fermi level are averaged over about 0.1 eV, so beside a steep edge they take in its tail.", "The rest of the states lies in shells that aren't named, such as most elements' outer s, or in no orbital, as between the atoms. Most metals' empty p shells aren't projected on, so their neighbours' counts and shares take in part of that weight.", "The empty d shell of Ba is projected on for the shares, and not for the counts.", "The d shell of Ba is wide enough to take in part of the neighbours' states, so its weight at the Fermi level can be too high.", "These states are calculated without spin–orbit coupling, which would split Ba 5p and Bi 6p.", "The remaining notes are on the crystal's structure and ground state.", "The magnetic orders were compared without spin–orbit coupling, which is strong on Rh, and can change which is lowest."], "caution": "The crystal's structure or ground state is in some doubt; see the notes after the results.", "values": {"filled_shells": {"Ba 5p": {"electrons_per_atom": 6.0, "centre_eV": -13.85, "lower_mark_eV": -14.1, "upper_mark_eV": -13.1}, "Rh 4d": {"electrons_per_atom": 8.4, "centre_eV": -3.03, "lower_mark_eV": -5.0, "upper_mark_eV": -1.3}, "Bi 6s": {"electrons_per_atom": 1.8, "centre_eV": -10.71, "lower_mark_eV": -12.8, "upper_mark_eV": -6.5}, "Bi 6p": {"electrons_per_atom": 3.7, "centre_eV": -2.32, "lower_mark_eV": -6.9, "upper_mark_eV": -0.6}, "As 4s": {"electrons_per_atom": 1.7, "centre_eV": -11.73, "lower_mark_eV": -12.7, "upper_mark_eV": -7.8}, "As 4p": {"electrons_per_atom": 3.8, "centre_eV": -3.91, "lower_mark_eV": -5.5, "upper_mark_eV": -1.0}}, "states_at_the_fermi_level_per_eV_per_atom": 0.62, "mean_states_per_eV_per_atom_in_ranges_from_the_fermi_level": {"−1.5 to 0 eV": 0.52, "−0.3 to 0 eV": 0.52, "0 to 0.3 eV": 0.77, "0 to 1.5 eV": 0.54}, "shares_at_the_fermi_level_percent": {"Rh 4d": 34, "Ba 5d": 24, "As 4p": 19, "Bi 6p": 17, "Bi 6s": 1, "the rest": 5}, "states_at_the_fermi_level_per_eV_per_atom_of_its_element": {"Ba 5d": 0.6, "Rh 4d": 0.84, "Bi 6s": 0.018, "Bi 6p": 0.41, "As 4s": 0.01, "As 4p": 0.48}}, "structure": {"origin_choice": 2, "cell": {"a": 4.365, "c": 11.509}, "sites": [["Ba", "2c", 0.25, 0.25, 0.2427], ["Rh", "2a", 0.75, 0.25, 0], ["Bi", "2b", 0.75, 0.25, 0.5], ["As", "2c", 0.25, 0.25, 0.8962]], "relaxed_in": "r²SCAN+rVV10", "starting_structure": "a calculated one from the Alexandria database"}, "ground_state": {"method": "r²SCAN+rVV10", "program": "our DFT code", "energy_above_hull_meV_per_atom": 87, "magnetic_order": "ferromagnetic", "kind_of_order_is_decided_in_this_method": false}, "notes_on_the_results": {"notes": ["Within 1.5 eV of the Fermi level the density of states, per eV and atom and averaged over about 0.1 eV, is highest (0.85) at +0.20 eV. It stays above half of that from −0.72 to +1.18 eV. Within 1.5 eV of the Fermi level it is lowest (0.21) at the upper end of that range.", "The remaining notes are on the crystal's structure and ground state.", "The magnetic order is undecided, since the lowest states are too close to rank with confidence. DFT often gives a metal weak moments that the real one lacks, so this one's may not be real.", "Spin–orbit coupling takes the ground state's density of states at the Fermi level from 0.62 to 0.76 per eV per atom."]}, "run_times": {"this_property": ["Our DFT code, r²SCAN+rVV10 single point with density of states, 4 runs (8 atoms, 1,350-point k-mesh for the density of states, spin-polarised): from 22 s (192 k-points) to 69 s (720 k-points) on 16 vCPUs (AMD EPYC), summing to 3.1 min.", "Of these, the runs added for the analysis of the shells (methods run: r²SCAN+rVV10) used 29 vCPU-minutes.", "Of these, the runs added for the analysis of the Fermi level (methods run: r²SCAN+rVV10) used 20 vCPU-minutes.", "A calculation may also rest on runs that weren't added for it."]}}